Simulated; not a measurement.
{"formula": "PaNbO5", "space_group": "P222_1", "property": "electric field gradients and quadrupole couplings", "method": {"name": "r²SCAN", "program": "dft", "known_error": "In our tests on 74 crystals, 83 quadrupole couplings of various elements lay typically 10% from the measured ones, and within 25% four times in five, though small ones can be far off."}, "notes": ["The gradients are for atoms at rest. Vzz is the tensor's principal value of largest size. A coupling is the size of eQVzz/h, for the isotope's tabulated quadrupole moment Q (Stone, IAEA, INDC(NDS)-0833, 2021). A site's number counts its element's sites in the structure's order. The gradients are calculated with harder PAW data than usual, which can change the gradients at elements other than Pa by about a tenth.", "Spin–orbit coupling is left out, which can move the gradients at and beside Pa. In our tests it moved some heavy elements' by next to nothing, and Bi's in Bi₂Se₃ by over half.", "The remaining notes are on the crystal's structure and ground state.", "Few compounds of Pa have been made, so a missing competing phase is likelier than usual.", "Where empty 5f levels set the gap, that in r²SCAN can be far narrower than a hybrid functional's, and we haven't tested it against measurement."], "values": {"sites": {"Pa": {"Vzz_1e21_V_per_m2": -11.9, "asymmetry": 0.47, "Vzz_axis": "at 25° to its shortest bond (to O)"}, "Nb": {"Vzz_1e21_V_per_m2": -5.56, "asymmetry": 0.22, "isotope": "93Nb", "quadrupole_coupling_size_MHz": 43.0, "highest_NQR_line_MHz": 7.14}, "O1": {"Vzz_1e21_V_per_m2": 1.01, "asymmetry": 0.64, "isotope": "17O", "quadrupole_coupling_size_MHz": 0.622, "highest_NQR_line_MHz": 0.175}, "O2": {"Vzz_1e21_V_per_m2": -4.02, "asymmetry": 0.0, "isotope": "17O", "quadrupole_coupling_size_MHz": 2.49, "highest_NQR_line_MHz": 0.747}, "O3": {"Vzz_1e21_V_per_m2": 1.6, "asymmetry": 0.04, "isotope": "17O", "quadrupole_coupling_size_MHz": 0.991, "highest_NQR_line_MHz": 0.297}, "O4": {"Vzz_1e21_V_per_m2": -2.88, "asymmetry": 0.22, "isotope": "17O", "quadrupole_coupling_size_MHz": 1.78, "highest_NQR_line_MHz": 0.53}}}, "structure": {"cell": {"a": 4.145, "b": 6.474, "c": 7.512}, "sites": [["Pa", "2c", 0, 0.4509, 0.25], ["Nb", "2a", 0.9155, 0, 0], ["O", "2a", 0.4907, 0, 0], ["O", "2c", 0, 0.0848, 0.25], ["O", "2d", 0.5, 0.4471, 0.25], ["O", "4e", 0.0106, 0.3025, 0.542]], "relaxed_in": "r²SCAN", "starting_structure": "a guess, made by putting other elements into another crystal's structure, and relaxing or resizing it with learned potentials"}, "ground_state": {"method": "r²SCAN", "program": "dft", "energy_above_hull_meV_per_atom": 0, "magnetic_order": "none"}, "run_times": {"this_property": ["r²SCAN single point with electric field gradients (14 atoms, 200 k-points, 800 eV cutoff): 2.5 min on 4 vCPUs (Intel Xeon)."]}}